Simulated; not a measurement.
{"formula": "La6Ir3Ga", "space_group": "P2_1/m", "property": "relaxed structure and formation energy", "method": {"name": "r²SCAN", "program": "our DFT code", "known_error": "On alloys and other crystals with few anions or none in our tests, it missed measured formation enthalpies by 0.05 eV per atom and volumes by 1.5% on average. Its competing phases and elements may have used any of our builds. Put on one zero, their energies agreed within 0.13 meV per atom in nine of ten, but about one magnetic run in fifty ended in another state."}, "notes": ["The values with spin–orbit coupling rest on a further run, with no atom moved. All the others leave it out. In our tests on six compounds, our DFT code and VASP differed by 0.01 eV per atom on average in the coupling's effect on the formation energy.", "The hull is built from a list of measured and predicted phases of these elements, in the same method. Most of those were relaxed by a learned potential and then loosely by DFT, which in a few left the potential's cell as it was.", "In our tests the cohesive energies of 22 transition metals missed by 0.4 eV per atom on average, and a compound carries its elements' errors in proportion.", "The states at the Fermi level are averaged over about 0.1 eV.", "A label such as La1 counts that element's sites, in the structure's order.", "The formation energy is relative to double hcp La, fcc Ir and α-Ga.", "Our list of phases has no other structure of this formula, so none was compared."], "structure": {"cell": {"a": 12.019, "b": 4.241, "c": 12.396, "beta": 108.4}, "sites": [["La", "2e", 0.0376, 0.25, 0.3946], ["La", "2e", 0.1039, 0.25, 0.9421], ["La", "2e", 0.3692, 0.25, 0.5359], ["La", "2e", 0.5773, 0.25, 0.9112], ["La", "2e", 0.7103, 0.25, 0.2397], ["La", "2e", 0.7805, 0.25, 0.7394], ["Ir", "2e", 0.0524, 0.25, 0.1649], ["Ir", "2e", 0.341, 0.25, 0.9168], ["Ir", "2e", 0.8104, 0.25, 0.503], ["Ga", "2e", 0.4518, 0.25, 0.3014]], "relaxed_in": "r²SCAN", "before_relaxation": {"source": "a calculated one from the Alexandria database", "space_group": "P2_1/m", "cell": {"a": 12.093, "b": 4.252, "c": 12.412, "beta": 108.66}, "sites": [["La", "2e", 0.0357, 0.25, 0.3927], ["La", "2e", 0.1055, 0.25, 0.9429], ["La", "2e", 0.3695, 0.25, 0.5356], ["La", "2e", 0.5768, 0.25, 0.9114], ["La", "2e", 0.7083, 0.25, 0.2415], ["La", "2e", 0.7805, 0.25, 0.738], ["Ir", "2e", 0.0538, 0.25, 0.1646], ["Ir", "2e", 0.3415, 0.25, 0.9174], ["Ir", "2e", 0.8095, 0.25, 0.5026], ["Ga", "2e", 0.451, 0.25, 0.3009]]}}, "values": {"formation_energy_eV_per_atom": -0.698, "energy_above_hull_meV_per_atom": 25, "cohesive_energy_eV_per_atom": 5.48, "band_gap_eV": 0.0, "states_at_fermi_level_per_eV_per_atom": 0.6, "unenhanced_sommerfeld_coefficient_mJ_per_K2_per_mol_of_atoms": 1.41, "density_g_per_cm3": 8.2, "volume_Å3_per_atom": 29.97, "magnetic_order": "none", "formation_energy_with_spin_orbit_eV_per_atom": -0.672, "band_gap_with_spin_orbit_eV": 0.0, "states_at_fermi_level_with_spin_orbit_per_eV_per_atom": 0.61, "dimensions_of_bonding": 3, "is_polar": false, "nearest_neighbours_Å": {"La–Ir": 2.81, "La–Ga": 3.23}, "neighbours": {"La1": "4 Ir (2 at 2.82, 1 at 2.91 and 1 at 3.40 Å) and 6 La at 3.69 to 3.81 Å", "La2": "4 Ir (2 at 2.87, 1 at 2.96 and 1 at 3.02 Å) and 3 La (2 at 3.88 and 1 at 3.91 Å)", "La3": "2 Ir at 2.95 Å, 3 Ga (2 at 3.23 and 1 at 3.36 Å) and 5 La (1 at 3.81, 2 at 3.85 and 2 at 3.94 Å)", "La4": "3 Ir (1 at 2.86 and 2 at 2.95 Å), 2 Ga at 3.31 Å and 6 La at 3.71 to 3.98 Å", "La5": "3 Ir (2 at 2.81 and 1 at 3.10 Å), 1 Ga at 3.43 Å and 6 La at 3.79 to 3.98 Å", "La6": "3 Ir (2 at 2.90 and 1 at 3.06 Å), 2 Ga at 3.41 Å and 6 La at 3.71 to 3.94 Å", "Ir1 and Ir2": "6 La at 2.81 to 3.02 Å [octahedron, angles 81 to 103°]", "Ir3": "7 La at 2.82 to 3.40 Å", "Ga": "8 La at 3.23 to 3.43 Å"}, "lowest_mixture_of_other_formulas": [{"formula": "La2Ir", "space_group": "Pnma", "share_of_atoms": 0.675, "formation_energy_eV_per_atom": -0.685, "structure_is_from": "Alexandria"}, {"formula": "La5Ir3Ga2", "space_group": "I2_13", "share_of_atoms": 0.25, "formation_energy_eV_per_atom": -0.796, "structure_is_by_analogy": true}, {"formula": "LaGa2", "space_group": "P6/mmm", "share_of_atoms": 0.075, "formation_energy_eV_per_atom": -0.819, "structure_is_from": "the Materials Project"}], "energy_above_that_mixture_meV_per_atom": 25}, "notes_on_the_results": {"notes": ["DFT reaches this structure both by itself and after a learned potential has taken the relaxation's first steps. No distortion of lower symmetry was looked for, except any that an order of spins or orbitals brings, so the crystal may be unstable against one.", "No lower state came from starting with parallel spins."]}, "run_times": {"relaxation_and_ground_state": ["The learned potential PET-MAD, first guess at the structure, which DFT may not use (20 atoms): 13 s on 4 vCPUs (AMD EPYC).", "Our DFT code, r²SCAN single point, 2 runs (20 atoms, 18 k-points, spin-polarised): 71 to 79 s each on 4 vCPUs (Intel Xeon).", "Our DFT code, r²SCAN single point, 4 runs (20 atoms): from 11 s (56 k-points, light settings) to 49 s (144 k-points) on 16 vCPUs (Intel Xeon), summing to 2.4 min.", "Our DFT code, r²SCAN relaxation, 2 runs (20 atoms): 28 s (32 k-points, 5 steps) and 84 s (81 k-points, 6 steps) on 16 vCPUs (Intel Xeon).", "Our DFT code, r²SCAN single point with band energies (20 atoms, 84 k-points, bands at 148 k-points): 1.7 min on 16 vCPUs (Intel Xeon).", "Our DFT code, r²SCAN single point with density of states (20 atoms, 36 k-points, 288-point k-mesh for the density of states): 47 s on 16 vCPUs (Intel Xeon).", "Our DFT code, r²SCAN+SOC single point with density of states (20 atoms, 36 k-points, 288-point k-mesh for the density of states): 3.4 min on 16 vCPUs (Intel Xeon).", "Together these used 2.9 vCPU-hours."]}}